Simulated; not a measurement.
{"formula": "CoSi2", "space_group": "Fm-3m", "property": "core-level shift in X-ray photoemission", "of": {"line": "Si 2p", "reference": "silicon, in space group 227"}, "method": {"name": "r²SCAN without spin–orbit coupling, with a core electron lifted to the Fermi level on one atom in a supercell of 48 atoms, and the valence electrons relaxed (ΔSCF). Our own script subtracts the reference crystal's result", "program": "VASP 6.6.1, with our DFT code and pydefect 0.10.1 for a charged supercell's images", "known_error": "In our tests on 43 lines of metals it missed the measured shifts by 0.3 eV on average, and Pd's and Pt's in intermetallics were about 0.6 too high."}, "notes": ["The reference is counted from its valence band's top, so the shift is higher than it would be from its Fermi level, by up to its gap. The reference's hole is corrected for its periodic images, and that is subtracted with it.", "A positive shift is a higher binding energy than the reference's. The initial-state part is from the level's depth in the ground state, and the screening part is positive where the hole is screened less well than in the reference. Satellites, vibrations and surfaces are left out.", "The level's depth is from the crystal's own cell, and the screening part from two runs of the supercell with the same settings, with the hole and without. There the hole's atom is a species of its own, and the others may have softer PAW files.", "The reference was calculated at its measured structure."], "structure": {"cell": {"a": 5.315}, "sites": [["Co", "4a", 0, 0, 0], ["Si", "8c", 0.25, 0.25, 0.25]], "relaxed_in": "r²SCAN", "starting_structure": "a measured one from the Crystallography Open Database"}, "values": {"binding_energy_from_the_fermi_level_eV": 99.16, "binding_energy_shift_eV": 0.37, "initial_state_part_eV": 0.6, "screening_part_eV": -0.24, "counted_from": "the Fermi level", "reference_counted_from": "the valence band's top"}, "measured": ["The measured binding energy of the core level of its Si atoms is 99.4 eV, for the 2p3/2 line, counted from the Fermi level, by synchrotron photoemission, on a film (from a paper on the web site osti.gov)."], "ground_state": {"method": "r²SCAN", "program": "our DFT code", "energy_above_hull_meV_per_atom": 0, "magnetic_order": "none"}, "run_times": {"this_property": ["Our DFT code, r²SCAN DFPT permittivity and Born charges with their ground state (2 atoms, 9×9×9 k-mesh, 9×9×9 k-mesh for the density and further k-points of its own for the field's response): 3 s on 4 vCPUs (AMD EPYC).", "pydefect, image-charge correction: 2 s on 4 vCPUs (AMD EPYC).", "Its runs, timed or not, include those on its reference."]}}